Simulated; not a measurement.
{"formula": "PdPtTe3", "space_group": "R-3m", "property": "plasma frequency and Fermi velocity", "method": {"name": "r²SCAN+rVV10", "program": "The DFT code and BoltzTraP2 26.3.1", "known_error": "In our tests on 28 metals, its plasma frequencies missed the measured ones by 13% in the median and were mostly too high, most of all in the magnets Fe and FeSn, at 1.7 and 2.6 times the measured."}, "notes": ["BoltzTraP2 interpolated the bands from 702 irreducible k-points. The sums over the Fermi surface are at 300 K, without spin–orbit coupling. The plasma frequency is Drude's, unscreened. All electrons are taken to have one mean free path λ, which isn't calculated. Correlations that make electrons heavier are left out."], "structure": {"cell": {"a": 4.028, "c": 50.838}, "sites": [["Pd", "6c", 0, 0, 0.1531], ["Pt", "6c", 0, 0, 0.0518], ["Te", "6c", 0, 0, 0.2543], ["Te", "6c", 0, 0, 0.3586], ["Te", "6c", 0, 0, 0.4627]], "relaxed_in": "r²SCAN+rVV10", "starting_structure": "a calculated one, made by putting other elements into a structure from the Materials Project or the Crystallography Open Database and relaxing it with the learned potential PET-OMat"}, "values": {"plasma_frequency_eV": 3.93, "rms_fermi_velocity_1e5_m_per_s": 6.7, "resistivity_times_mean_free_path_1e-16_ohm_m2": 22.6, "lowest_plasma_frequency_eV": 2.66, "highest_plasma_frequency_eV": 4.43, "resistivity_times_mean_free_path_along_best_axis_1e-16_ohm_m2": 18.0, "resistivity_times_mean_free_path_along_worst_axis_1e-16_ohm_m2": 46.1}, "ground_state": {"method": "r²SCAN+rVV10", "program": "dft", "energy_above_hull_meV_per_atom": 13, "magnetic_order": "none"}, "notes_on_the_results": {"notes": ["The plasma frequency is 4.43 eV in the ab plane and 2.66 along c, with a root mean square of 3.93. On their own k-mesh, these sums have 0.31 states per eV and atom at the Fermi level.", "The resistivity times λ is 18.0 × 10⁻¹⁶ Ω m² in the ab plane and 46.1 along c, with a harmonic mean of 22.6."]}, "run_times": {"this_property": ["r²SCAN+rVV10 single point with band energies, 7 runs (10 atoms, 200 k-points): from 8 s (bands at 40 k-points) to 31 s (bands at 702 k-points) on 16 vCPUs (AMD EPYC), summing to 2.3 min.", "BoltzTraP2, band interpolation and Boltzmann transport, 4 runs (10 atoms, 7 bands): from 6 s (40 irreducible k-points) to 8 s (702 irreducible k-points) on 4 vCPUs (AMD EPYC), summing to 26 s.", "Together these used 39 vCPU-minutes."]}}